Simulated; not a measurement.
{"formula": "La2NiRh4Sn3", "space_group": "P-4m2", "property": "magnetic ground state among collinear orders", "method": {"name": "r²SCAN", "program": "dft", "known_error": "On metals of V to Ni other than oxides and halides in our tests, it told rightly whether a magnet has a net moment or is an antiferromagnet in 82 of 96, made strong magnets' net moments 14% too large on average, and gave moments to 13 of 22 that have no magnetic order. Its competing phases and elements may have used any of our builds. Put on one zero, their energies agreed within 0.13 meV per atom in nine of ten, but about one magnetic run in fifty ended in another state."}, "notes": ["The moments are spins alone, and a site's is that within a sphere whose radius is about 0.4 of its atom's shortest bond.", "A label such as Rh3 counts that element's sites, in the structure's order.", "The values with spin–orbit coupling rest on a further run, with no atom moved and the spins started along c. All the others leave it out.", "Moments that are too large can reverse the polarisation's sign, as they do in iron.", "In our tests r²SCAN made most magnetic metals' net moments too large, a few by over half. A weak moment can be several times too large, and even a large one may not be real."], "caution": "Some of these results are doubtful; see the notes after them.", "structure": {"cell": {"a": 4.363, "c": 10.894}, "sites": [["La", "2g", 0, 0.5, 0.2398], ["Ni", "1a", 0, 0, 0], ["Rh", "1c", 0.5, 0.5, 0.5], ["Rh", "1d", 0, 0, 0.5], ["Rh", "2g", 0, 0.5, 0.8709], ["Sn", "1b", 0.5, 0.5, 0], ["Sn", "2g", 0, 0.5, 0.6305]], "relaxed_in": "r²SCAN", "starting_structure": "a calculated one from the Alexandria database"}, "values": {"magnetic_order": "ferromagnetic", "kind_of_order_is_decided_in_this_method": false, "net_moment_μB_per_formula_unit": 0.64, "magnetisation_T": 0.036, "site_moments_μB": {"Ni": 0.56, "Rh3": 0.11}, "spin_polarisation_at_fermi_level_percent": -17, "with_spin_orbit": {"sizes_of_spin_moments_μB": {"Ni": 0.57}, "net_spin_moment_μB_per_formula_unit": 0.69}, "without_it_on_the_same_k_points": {"sizes_of_spin_moments_μB": {"Ni": 0.59}, "net_spin_moment_μB_per_formula_unit": 0.71}, "list_of_orders": [{"order": "spins opposed in none of the Ni–Ni pairs at 4.36 Å and all at 10.89 Å", "energy_meV_per_magnetic_atom": -2.4}, {"order": "parallel spins", "energy_meV_per_magnetic_atom": 0}, {"order": "spins opposed in half of the Ni–Ni pairs at 4.36 Å and all at 10.89 Å", "energy_meV_per_magnetic_atom": 6.6}, {"order": "spins opposed in half of the Ni–Ni pairs at 4.36 Å and none at 10.89 Å (0.4 μB on Ni)", "energy_meV_per_magnetic_atom": 9.9}]}, "ground_state": {"method": "r²SCAN", "program": "dft", "energy_above_hull_meV_per_atom": 77}, "notes_on_the_results": {"notes": ["By their coarse meshes of k-points, the list's energies can be several meV off.", "The polarisation is averaged over about 0.1 eV, and is negative since it favours the minority spin.", "The magnetic order is undecided, since the lowest states are too close to rank with confidence. One of them has opposed spins and no net moment, and the values are for another.", "No state is clearly lower than this one, of those found from eight collinear starts. The list's distances and energies, per Ni, are from rougher runs with fewer k-points, on the structure relaxed from parallel spins. With the full k-points, and relaxed only where that promised a gain, the best other state lies 0.1 meV per Ni lower. That is so slight that parallel spins are shown by convention. The list leaves out the state without moments, which lies at +15.0."]}}